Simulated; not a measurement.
{"formula": "PrCoSi", "space_group": "P4/nmm", "property": "optical response and colour of a metal", "method": {"name": "r²SCAN", "program": "our DFT code", "known_error": "In our tests on 21 metals, its reflectance near 633 nm missed the measured one by 4 percentage points in the median, but by 19 to 28 in copper, TiN and AuAl₂, and in an earlier test by 38 in VN."}, "notes": ["The spectrum is that of independent particles, without local fields or spin–orbit coupling. The free electrons' damping isn't calculated, but taken as 0.1 eV. The transitions between bands are smeared by 0.1 eV, and their lifetimes, which would smooth peaks and dips, are left out.", "A reflectance is a flat surface's at normal incidence, and the colour is that of its mirror reflection in daylight. They and ε are means over polarisations. The film is free-standing and has that mean ε, and the sunlight is AM1.5G. The sphere is far smaller than the wavelength, and a value for a range is a mean over photon energy. The dip is the lowest clear local minimum from 390 to 750 nm, and its place is only rough.", "The lowest plasmon is taken as the first energy at which ε₁ rises through zero with an ε₂ under 2, or under 5 if that zero is sharp. The strongest peak of energy loss can lie far higher. Over 8 eV ε₁ often grazes zero, so the plasmon can be many eV wide, and another zero could have counted. Its energy hasn't been tested against measurement.", "The remaining notes are on the crystal's structure and ground state.", "Pr is calculated as trivalent, with its 4f electrons held in the core, so their moment and levels are left out. Its PAW file is pslibrary's, regenerated with an added f projector that was set by agreement with VASP.", "r²SCAN can give a metal moments that are too large, or that the real one lacks, and can choose the wrong order."], "caution": "The crystal's structure or ground state is in some doubt; see the notes after the results.", "structure": {"origin_choice": 2, "cell": {"a": 4.035, "c": 7.185}, "sites": [["Pr", "2c", 0.25, 0.25, 0.3088], ["Co", "2a", 0.75, 0.25, 0], ["Si", "2c", 0.25, 0.25, 0.838]], "relaxed_in": "r²SCAN", "starting_structure": "a calculated one from the Materials Project"}, "values": {"unscreened_plasma_energy_of_free_electrons_eV": 2.28, "polarisation_of_plasmon_and_onset": "across c", "lowest_plasmon_eV": 15.16, "interband_onset_eV": null, "reflectance_percent": {"450 nm": 37, "550 nm": 50, "633 nm": 48, "650 nm": 47}, "permittivity_at_633_nm": {"ε1": 4.1, "ε2": 17}, "dip_in_reflectance": {"wavelength_nm": 440, "reflectance_percent": 37}, "interband_ε2": {"0.5 eV": 26, "0.75 eV": 35, "1 eV": 32, "1.25 eV": 28, "1.5 eV": 20, "2 eV": 17, "3 eV": 13, "5 eV": 9.7}, "colour_CIELAB": {"L*": 75, "a*": -4, "b*": 10, "C*": 11}, "sunlight_absorbed_by_an_opaque_piece_percent": 49, "daylight_through_a_10_nm_film_percent": 29, "width_of_hyperbolic_range_eV": null, "absorption_of_a_small_sphere_in_water_um2_per_um3": {"400 to 700 nm": 16, "700 to 1350 nm": 5.8}, "mean_interband_ε2_from_800_to_2500_nm": 29}, "ground_state": {"method": "r²SCAN", "program": "our DFT code", "energy_above_hull_meV_per_atom": 0, "magnetic_order_without_4f_moments": "antiferromagnetic"}, "notes_on_the_results": {"notes": ["The free electrons' plasma energy is 2.28 eV (2.5 across c and 1.7 along c). The plasmon is given for light polarised across c, where the crystal conducts best. That polarisation's ε₁ first rises through zero at 0.49 eV, but with an ε₂ of 32 that is too damped to count as a plasmon. The lowest zero that is sharp, or has little loss, is the plasmon at 15.16 eV.", "Up to 8 eV, the mean ε₂ of the transitions between bands has local peaks of 36 at 0.8 eV and 13 at 3.1 eV. For light polarised across c, the ε₂ of the transitions between bands is already over 1 at 0.3 eV, the lowest energy that is looked at, so no onset is given. A clear window, in which it stays under 1 just above the plasmon, is looked for only where the plasmon lies under 5 eV.", "At 633 nm, depending on the polarisation, it reflects 47% across c and 50% along c, a contrast of 4 points by the unrounded values.", "Between 0.5 and 5 eV, a small sphere of it in water absorbs with its most prominent peak at 2.64 eV, where its cross-section for each volume is 22 μm² per μm³ and ε is 0.46 + 9.2i for the polarisation that absorbs most. By 5 eV that cross-section has risen further, to 49. The sphere's plasmon needs ε₁ near −3.5 and a small ε₂.", "From 3.19 eV to 4.41 eV, ε₁ is negative for one polarisation and positive for another, and that is the widest of several such stretches. But to count as hyperbolic it has to be larger in size than ε₂ in both, and no such range is 0.05 eV wide. Within that stretch it comes nearest at 3.92 eV, where ε is −2.3 + 10i across c and 4.6 + 9.0i along c.", "These are the figures of the magnetic order that is given, and can change much with that order. The plasma energy and colour can be far off if the moments are false. Local fields would change ε most for light polarised perpendicular to its layers. Its magnetic order, with its orbitals, has less symmetry than the structure, and so adds to any difference between polarisations. Domains, or warmth, would average that part out. The 4f electrons of Pr are held in the core, so every transition from or to them is missing.", "The order of its spins splits polarisations that the structure makes alike, so its contrast between polarisations and any hyperbolic range may owe something to that order, and aren't given as values.", "The remaining notes are on the crystal's structure and ground state.", "Learned potentials relaxed some other structures of this formula and put them higher, and DFT didn't calculate them, so one may still be lower.", "In its magnetic order, a distortion strains the crystal by up to 0.9%, which is averaged out in the structure that is given."]}, "run_times": {"this_property": ["Our DFT code, r²SCAN single point with independent-particle optics (12 atoms, 400 k-points, 108 empty bands, spin-polarised): 62 min on 16 vCPUs (AMD EPYC)."]}}